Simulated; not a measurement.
{"formula": "Ga4SiO8", "space_group": "C2/m", "property": "point defect", "of": {"defect": "N on O's site", "site": ["O", "4i", 0.3544, 0, 0.5367]}, "method": {"name": "r²SCAN supercell at one k-point, searched from several starting structures in PBEsol, corrected for its size, and set against HSE06's band edges", "program": "VASP 6.6.1, with our DFT code for the band edges and the permittivity, and pydefect 0.10.1 for the correction", "known_error": "Twenty-four acceptors' levels were 0.26 eV from measured ones on average, and mostly too deep; formation energies were 0.5 eV off for Schottky and Frenkel pairs, nearly all in halides, and a like calculation of neutral oxygen vacancies was 0.8 eV off."}, "notes": ["The remaining notes are on the crystal's structure and ground state.", "The gap in r²SCAN is typically 20 to 30% too narrow, by our tests."], "caution": "Some of these results are doubtful; see the notes after them.", "structure": {"cell": {"a": 12.291, "b": 2.942, "c": 9.311, "beta": 126.2}, "sites": [["Ga", "4i", 0.2435, 0, 0.6434], ["Ga", "4i", 0.461, 0, 0.2774], ["Si", "2a", 0, 0, 0], ["O", "4i", 0.1156, 0, 0.7031], ["O", "4i", 0.1523, 0, 0.2066], ["O", "4i", 0.3544, 0, 0.5367], ["O", "4i", 0.4447, 0, 0.0681]], "relaxed_in": "r²SCAN", "starting_structure": "a calculated one from the Alexandria database"}, "values": {"host_band_gap_eV": 4.59, "stable_charges": [0, -1], "transition_levels": [{"charges": "0/-1", "above_valence_band_eV": 1.69, "below_conduction_band_eV": 2.91}], "formation_energy_with_fermi_level_at_valence_band_top_eV": {"0": 2.74, "-1": 4.43}, "formation_energy_with_fermi_level_in_mid_gap_eV": 2.13, "growth_for_these_energies": {"favours_the_defect": "most", "chemical_potentials_from_elements_at_0_K_eV": {"N": -1.03, "O": -3.29}, "in_equilibrium_with": ["the phases into which the crystal would decompose, in its place", "N₂ gas at 1000 K and 1 bar", "solid Ga₂O₃ from the Materials Project", "solid GaN from the Materials Project"]}, "unpaired_electrons": {"0": 1, "-1": 0}, "capture_of_a_carrier": {"charge_before": 0, "captures": "electron", "zero_phonon_line_eV": 2.91, "relaxation_energy_eV": 1.37, "mean_phonon_energy_meV": 56, "huang_rhys_factor": 24.4, "classical_barrier_to_nonradiative_capture_eV": 0.44, "emission_peak_if_radiative_eV": 1.54, "emission_width_at_300_K_eV": 0.73}}, "ground_state": {"method": "r²SCAN", "program": "our DFT code", "energy_above_hull_meV_per_atom": 65, "magnetic_order": "none"}, "notes_on_the_results": {"notes": ["Charges from +1 to −1 were calculated, in a supercell of 78 atoms whose images lie 9.6 Å apart. There, at one mean-value k-point, away from Γ, VASP relaxed eleven defect structures with PBEsol, and then, with r²SCAN, the best at each charge that the defect held. A relaxation stops, often at its first step in the second functional, once it is predicted to gain under 4 meV more in the first or 8 meV in the second, and that gain is counted. One that runs out of steps may have up to 50 meV left. The size correction (after Kumagai and Oba) uses a static permittivity of 8.8 to 12.5 by axis. Of three sites it is on the one that is lowest at a charge of −1, by 0.23 and 0.56 eV in PBEsol. Its other charges were started only there, and on another site its levels may differ. Of the four sites that O has, only three were calculated.", "Aligned by the mean electrostatic potential, HSE06's valence-band top lies 0.88 eV below r²SCAN's, and its conduction-band bottom 0.33 eV above r²SCAN's, whose gap is 3.38 eV with the supercell's settings. Unless it is said below, a deep level stays put while those edges move, so its depth changes by that edge's shift.", "At a charge of −1, it has 4 Ga at 1.84 to 1.98 Å, where O had 4 Ga at 1.87 to 2.11 Å. At a charge of 0, with one unpaired electron and 68% of the atoms' spin on one N, it has 4 Ga at 1.89 to 2.30 Å, where O had 4 Ga at 1.87 to 2.11 Å.", "These energies put the crystal 65 meV per atom above its competing phases of other formulas, so it is taken as level with them, which narrows the chemical potentials' range or fixes them.", "At a charge of 0 the defect can capture an electron from the conduction-band bottom, which frees 2.91 eV. The atoms then move, by 2.4 amu^½ Å in mass-weighted distance, and give 1.37 eV to phonons, so the emission peaks at 1.54 eV. Of that relaxation, 0.41 eV is the correction for the cell's size, mostly for the ions' polarisation beyond it. The motion and its forces are only those within the cell. By the forces that set off that motion, the phonons' mean energy is 56 meV, and so the Huang–Rhys factor is 24. That makes the band 0.65 eV wide at half its height in the cold, and 0.73 eV at 300 K. The two states' parabolas cross 0.44 eV up, which is the classical barrier to capture without light. Any error in HSE06's gap passes into these energies. Stiff modes rule the phonons' mean energy, so the Huang–Rhys factor is a lower bound. In our tests in GaN, this method's emission peaks were 0.15 to 0.9 eV too low.", "With the Fermi level at the valence-band top, the formation energy is 4.28 eV at a charge of +1. By these runs that charge is never stable, and in a larger cell the defect may not keep it.", "N₂ and O₂ are taken as no richer than at 1000 K and 1 bar, and all else is at 0 K. With the Fermi level less than 0.16 eV below the conduction-band bottom its energy is below zero, so it would form until it had pushed the Fermi level back. No growth is in equilibrium with so unstable a crystal. Its own atoms' chemical potentials are on average 0.07 eV higher than those that are used, and one element's may be many times that, which would shift the formation energies, but not the levels.", "Only the nearest neighbours are listed, so longer bonds may be left out. HSE06 often makes so wide a gap too narrow, by a few tenths of an eV or, in the widest, by over 2 eV, so levels may lie further from one edge or both than is given, and one just inside the true gap may be missed. The edges' error also passes into the formation energies of charged states, and of those with a shallow or localised carrier."]}, "run_times": {"this_property": ["Our DFT code, r²SCAN single point (13 atoms, 81 k-points): 6 s on 4 vCPUs (AMD EPYC).", "Our DFT code, HSE06 single point with band energies (13 atoms, 48 k-points, bands at 1 k-point): 34 s on 16 vCPUs (AMD EPYC).", "Our DFT code, r²SCAN single point with band energies (13 atoms, 144 k-points, bands at 4 k-points): 9 s on 4 vCPUs (AMD EPYC).", "Our DFT code, r²SCAN DFPT Γ-point phonons, permittivity and Born charges with their ground state (13 atoms, 81 k-points, further k-points of its own for the field's response): 24 s on 16 vCPUs (AMD EPYC).", "pydefect, finite-size charge corrections, 13 runs: 2 to 3 s each on 4 vCPUs (AMD EPYC), summing to 33 s.", "Its runs, timed or not, include those on the perfect crystal, and any on an element, but not those behind its hull of competing phases."]}}